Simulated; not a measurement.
{"formula": "AgPbBr4", "space_group": "P2_1/c", "property": "orbital make-up of the electronic states", "method": {"name": "r²SCAN+rVV10, with Löwdin's projections of the states", "program": "our DFT code", "known_error": "In our tests on 61 crystals, our DFT code and VASP agreed within 0.05 eV on a centre and 1 point on a share nine times in ten, but another choice of orbitals often changes a share by 10 to 60% of itself, and typically moves a centre by 0.1 eV, or by 0.3 for an early metal's d and 0.7 for a metal's p."}, "notes": ["Our DFT code projects the states on free atoms' orbitals, made orthogonal by Löwdin's method, and our own script averages over energy, so counts and shares are approximate.", "A shell's centre is the mean energy of the middle 80% of its filled states, over all its element's atoms, and its marks are the means around their 10% and 90% points. Its count includes its share of the bonds, so a formally empty shell has one too.", "Energies are from the Fermi level, and states are counted down to −12 eV, or −17 for Pb 6s, Pb 6p and Br 4p. A shell may have gaps between its marks, so its centre is a mean and needn't be a level. Weight in a distant band can pull a mark far out, and the centre too.", "Densities of states are of both spins, and are converged to about 5%, except beside narrow peaks and in dips. Those at the Fermi level are averaged over about 0.1 eV, so beside a steep edge they take in its tail.", "The rest of the states lies in shells that aren't named, such as most elements' outer s, or in no orbital, as between the atoms. Most metals' empty p shells aren't projected on, so their neighbours' counts and shares take in part of that weight.", "These states are calculated without spin–orbit coupling, which would split Br 4p and Pb 6p."], "caution": "The crystal's structure or ground state is in some doubt; see the notes after the results.", "structure": {"cell": {"a": 7.86, "b": 6.932, "c": 7.536, "beta": 113.74}, "sites": [["Ag", "2a", 0, 0, 0], ["Pb", "2d", 0.5, 0, 0.5], ["Br", "4e", 0.1179, 0.1786, 0.3374], ["Br", "4e", 0.3463, 0.6445, 0.5925]], "relaxed_in": "r²SCAN+rVV10", "starting_structure": "a calculated one from the Alexandria database"}, "values": {"filled_shells": {"Ag 4d": {"electrons_per_atom": 9.7, "centre_eV": -3.32, "lower_mark_eV": -4.4, "upper_mark_eV": -1.4}, "Pb 6s": {"electrons_per_atom": 1.9, "centre_eV": -6.77, "lower_mark_eV": -8.4, "upper_mark_eV": -1.0}, "Pb 6p": {"electrons_per_atom": 1.4, "centre_eV": null, "lower_mark_eV": null, "upper_mark_eV": -1.5}, "Br 4p": {"electrons_per_atom": 5.4, "centre_eV": -2.04, "lower_mark_eV": -4.1, "upper_mark_eV": -0.6}}, "states_at_the_fermi_level_per_eV_per_atom": 0.72, "mean_states_per_eV_per_atom_in_ranges_from_the_fermi_level": {"−1.5 to 0 eV": 1.14, "−0.3 to 0 eV": 0.65, "0 to 0.3 eV": 0.52, "0 to 1.5 eV": 0.11}, "shares_at_the_fermi_level_percent": {"Br 4p": 70, "Ag 4d": 21, "Pb 6s": 6, "Pb 6p": 2, "the rest": 2}, "states_at_the_fermi_level_per_eV_per_atom_of_its_element": {"Ag 4d": 0.92, "Pb 6s": 0.24, "Pb 6p": 0.067, "Br 4p": 0.76}}, "ground_state": {"method": "r²SCAN+rVV10", "program": "our DFT code", "energy_above_hull_meV_per_atom": 66, "magnetic_order": "none"}, "notes_on_the_results": {"notes": ["Part of Pb 6p lies far down, among the s bands, which pull its lower mark down to −14.4 eV, and can pull its centre too, which comes out at −4.29 eV, so neither is given as a value.", "Within 1.5 eV of the Fermi level the density of states, per eV and atom and averaged over about 0.1 eV, is highest (1.76) at −1.20 eV. Within 1.5 eV of the Fermi level it is lowest (0.000) at the upper end of that range.", "The remaining notes are on the crystal's structure and ground state.", "The crystal's relaxation moved far from the starting structure.", "In our runs, under 1% of the halogen-rich crystals that began from a measured structure were metals without moments. So the real crystal may distort, split its valences or take moments, and have a gap, though HSE06 seldom opened one in such a metal's own structure."]}, "run_times": {"this_property": ["Our DFT code, r²SCAN+rVV10 single point with density of states (12 atoms, 5×5×5 k-mesh, 900-point k-mesh for the density of states): 63 s on 16 vCPUs (Intel Xeon)."]}}